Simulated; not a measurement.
{"formula": "SrLa5Se8", "space_group": "I-4", "property": "relaxed structure and formation energy", "method": {"name": "r²SCAN+rVV10", "program": "dft"}, "notes": ["A learned potential took the relaxation's first steps, and DFT finished it. No distortion of lower symmetry was looked for, except any that an order of spins or orbitals brings, so the crystal may be unstable against one.", "The hull is built from a list of measured and predicted phases of these elements, in the same method. Most of those were relaxed by a learned potential and then loosely by DFT, which in a few left the potential's cell as it was.", "The states at the Fermi level are averaged over about 0.1 eV.", "A label such as La1 counts that element's sites, in the structure's order.", "The formation energy is relative to fcc Sr (ferromagnetic in r²SCAN+rVV10, unlike the real metal; the moments lower that metal by about 8 meV per Sr atom), double hcp La and trigonal Se.", "Our list of phases has no other structure of this formula, so none was compared."], "values": {"formation_energy_eV_per_atom": -2.353, "energy_above_hull_meV_per_atom": 5, "cohesive_energy_eV_per_atom": 5.55, "band_gap_eV": 0.0, "states_at_fermi_level_per_eV_per_atom": 0.6, "unenhanced_sommerfeld_coefficient_mJ_per_K2_per_mol_of_atoms": 1.43, "density_g_per_cm3": 6.26, "volume_Å3_per_atom": 26.8, "magnetic_order": "none", "dimensions_of_bonding": 3, "is_polar": false, "nearest_neighbours_Å": {"La–Se": 3.04, "Sr–Se": 3.08}, "neighbours": {"Sr": "8 Se (4 at 3.08 and 4 at 3.28 Å)", "La1": "8 Se (4 at 3.06 and 4 at 3.21 Å)", "La2": "8 Se at 3.04 to 3.25 Å", "Se1": "5 La at 3.05 to 3.25 Å and 1 Sr at 3.08 Å", "Se2": "5 La at 3.04 to 3.25 Å and 1 Sr at 3.28 Å"}, "lowest_mixture_of_other_formulas": [{"formula": "SrLa2Se4", "space_group": "I-42d", "share_of_atoms": 0.5, "formation_energy_eV_per_atom": -2.382, "structure_is_from": "the Materials Project"}, {"formula": "La2Se3", "space_group": "Pnma", "share_of_atoms": 0.357, "formation_energy_eV_per_atom": -2.356, "structure_is_by_analogy": true}, {"formula": "LaSe", "space_group": "Fm-3m", "share_of_atoms": 0.143, "formation_energy_eV_per_atom": -2.274, "structure_is_from": "the Materials Project"}], "energy_above_that_mixture_meV_per_atom": 5}, "structure": {"cell": {"a": 9.095, "c": 9.073}, "sites": [["Sr", "2a", 0, 0, 0], ["La", "2c", 0, 0.5, 0.25], ["La", "8g", 0.1274, 0.2499, 0.6285], ["Se", "8g", 0.0741, 0.3273, 0.9507], ["Se", "8g", 0.0756, 0.1768, 0.3055]], "relaxed_in": "r²SCAN+rVV10", "before_relaxation": {"source": "a calculated one from the Alexandria database", "space_group": "I-4", "cell": {"a": 9.132, "c": 9.122}, "sites": [["Sr", "2a", 0, 0, 0], ["La", "2c", 0, 0.5, 0.25], ["La", "8g", 0.1264, 0.2501, 0.6282], ["Se", "8g", 0.0746, 0.3284, 0.9507], ["Se", "8g", 0.0762, 0.1771, 0.3054]]}}, "notes_on_the_results": {"notes": ["Through its 8 Se, Sr shares faces with 8 La, edges with 4 La, and corners with 8 La. Through its 8 Se, La1 shares faces with 8 La, edges with 4 Sr, and corners with 8 La. Through its 8 Se, La2 shares faces with 2 Sr and 6 La, edges with 4 La, and corners with 2 Sr and 6 La.", "The relaxed crystal is itself among the listed phases, one from Alexandria.", "No lower state came from starting with parallel spins.", "Its Fermi level lies about 0.4 eV above a gap of about 2.1 eV, with 1 electron between them for every 14 atoms."], "on_the_method": {"known_error": "On compounds with a large volume per atom in our tests, it missed measured formation enthalpies by 0.06 eV per atom and volumes by 1.7% on average. Its competing phases and elements may have used any of our builds. Put on one zero, their energies agreed within 0.13 meV per atom in nine of ten, but about one magnetic run in fifty ended in another state."}}, "run_times": {"relaxation_and_ground_state": ["The learned potential PET-MAD, first guess at the structure, which DFT may not use (14 atoms): 13 s on 4 vCPUs (AMD EPYC).", "r²SCAN+rVV10 single point, 5 runs (14 atoms): from 13 s (96 k-points, light settings) to 49 s (96 k-points, spin-polarised, light settings) on 4 vCPUs, summing to 2.6 min.", "r²SCAN+rVV10 relaxation (14 atoms, 96 k-points, 5 steps): 35 s on 4 vCPUs (Intel Xeon 6975P-C).", "r²SCAN+rVV10 single point with band energies (14 atoms, 108 k-points, bands at 89 k-points): 3.2 min on 4 vCPUs (Intel Xeon Platinum 8175M).", "Together these used 26 vCPU-minutes."]}}